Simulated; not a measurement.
{"material": "amorphous In₈₂Ga₉Si₉ oxide", "family": "amorphous oxide semiconductors", "design": {"base": "In", "second": "Si", "second_percent": 9, "third": "Ga", "third_percent": 9, "fourth": null, "fourth_percent": 0}, "nominal_atomic_percent": {"Ga": 3.54, "In": 32.22, "O": 60.71, "Si": 3.54}, "method": "One cell of this glass, which learned potentials quenched from the melt and DFT then relaxed. One cell's values scatter about the glass's. Springs kept the hot anions from pairing. So fast a quench leaves more disorder than a real glass has, and the composition may really crystallise or unmix. VASP then calculated the cells in r²SCAN+rVV10 at one k-point, without spin. A cell counts as relaxed if no force is over 0.15 eV/Å. A learned potential proposes how the ions follow a strain or a field, and directions in which it slides are pinned. That can leave one cell's modulus a fifth too high. The moduli are Voigt's averages, an upper bound. Neighbours are counted within 1.32 times the cation's usual distance to its three nearest anions, and their means are over the cations. The mean bond length averages each kind of bond's median. The formation energy is from the elements' crystals and molecules, whose runs had their own cutoff and k-meshes, with no correction. The electrons' responses are plain r²SCAN's. ε∞ is from our DFT code, by perturbation theory on a 3×3×3 mesh, with the cells as VASP had relaxed them. The ions' part of κ is VASP's, with Born charges from a finite field at one k-point. The spectrum is VASP's, of independent electrons on a 3×3×3 mesh, with the empty bands raised by HSE06's shift. Tauc's line is fitted where α is 30,000 to 200,000 per cm, and no gap is given where it ends well below the cells' lowest transitions. The index is at 633 nm, from our DFT code's ε∞, with that spectrum's dispersion.", "check_against_measurements": {"summary": "Against measurements on dense films and bulk glasses of oxides and oxynitrides, this method's mean error, and its root-mean-square error in a change, were: density 1% low and 5% (45 cases); Young's modulus 18% low and 21% (29 cases); index 1% high and 3% (34 cases); dielectric constant κ 3% low and 37% (76 cases); Tauc gap 13% low and 23% (31 cases, and 1 with no value). Over amorphous materials of all sorts, they were 1% high and 2% for 50 bond lengths, and 1% high and 13% for 53 coordination numbers. No formation energy or thermal conductivity was compared. Those cases had ε∞ from VASP's finite field at one k-point, so the index and κ with our DFT code's ε∞ haven't been compared with measurements.", "properties": {"density": {"bar": "met", "least_change_taken_as_resolved": "12%"}, "Young's modulus": {"bar": "missed, with an error in a change of 21% (23% among films), against a bar of 11% and 64% for predicting no change", "least_change_taken_as_resolved": "26%"}, "refractive index": {"bar": "missed, with an error in a change of 4.1% among films, against a bar of 3.5% and 19% for predicting no change", "least_change_taken_as_resolved": "7%"}, "dielectric constant κ": {"bar": "missed, with an error in a change of 37% (45% among films), against a bar of 15% and 90% for predicting no change", "least_change_taken_as_resolved": "57%"}, "mean bond length": {"bar": "missed, with an error in a change of 2.7% among films, against a bar of 2% and 22% for predicting no change", "least_change_taken_as_resolved": "4%"}, "mean coordination number": {"bar": "missed, with an error in a change of 13% (15% among films), against a bar of 10% and 69% for predicting no change", "least_change_taken_as_resolved": "17%"}}}, "atoms_in_the_cell": {"Ga": 4, "In": 32, "O": 60, "Si": 3}, "density_g_per_cm3": 6.539, "youngs_modulus_gpa": 110.639, "mean_coordination": 5.513, "mean_bond_length_angstrom": 2.102, "formation_energy_ev_per_atom": -1.923, "static_dielectric_constant": 16.952, "refractive_index": 2.121, "bulk_modulus_gpa": 118.446, "shear_modulus_gpa": 41.15, "electronic_dielectric_constant": 4.257, "hse06_gap_between_levels_at_gamma_ev": 2.216, "failures": [], "structure_from_the_learned_potential": {"cubic_cell_side_angstrom": 10.847, "positions_angstrom": {"Ga": [[5.161, 10.422, 8.498], [8.856, 7.368, 10.677], [10.47, 0.632, 3.724], [3.377, 7.636, 7.157]], "In": [[1.242, 4.327, 7.476], [7.343, 2.244, 8.783], [8.673, 10.138, 8.894], [6.659, 10.104, 0.5], [7.797, 0.263, 5.758], [8.588, 2.006, 1.081], [1.869, 10.322, 8.577], [3.331, 9.738, 0.689], [0.426, 6.834, 1.646], [4.698, 1.911, 0.464], [6.254, 3.207, 3.35], [1.493, 2.308, 10.447], [6.557, 4.707, 10.802], [10.089, 4.459, 10.205], [5.144, 10.757, 3.741], [4.084, 4.576, 8.948], [5.491, 6.905, 1.906], [8.263, 5.635, 3.072], [0.009, 9.983, 0.516], [1.399, 7.031, 9.493], [8.512, 9.022, 2.909], [0.304, 6.34, 4.784], [6.375, 5.048, 6.728], [10.704, 3.733, 2.773], [2.78, 1.84, 3.235], [0.341, 9.376, 5.838], [4.633, 1.762, 6.429], [5.668, 7.576, 9.527], [3.638, 5.112, 4.808], [8.817, 3.396, 5.544], [3.044, 4.951, 1.587], [6.108, 7.87, 5.254]], "O": [[10.684, 2.969, 6.617], [4.057, 3.552, 3.454], [4.763, 8.603, 7.922], [9.554, 9.921, 4.503], [5.062, 8.491, 0.646], [7.536, 6.915, 6.483], [1.81, 0.288, 10.776], [6.496, 5.018, 2.064], [1.782, 5.173, 5.7], [3.853, 6.267, 3.0], [9.419, 5.82, 0.85], [6.253, 0.848, 7.567], [9.785, 7.259, 3.143], [0.585, 0.395, 6.994], [8.213, 3.54, 10.277], [4.519, 5.485, 0.12], [8.552, 9.349, 6.951], [1.561, 5.671, 0.262], [5.499, 3.075, 9.712], [7.059, 4.615, 4.748], [2.446, 3.341, 8.856], [4.532, 6.721, 5.908], [10.189, 7.461, 6.363], [8.639, 3.412, 2.633], [7.935, 0.774, 10.324], [1.294, 10.446, 4.017], [2.584, 8.724, 9.839], [6.189, 9.843, 5.332], [5.868, 5.669, 8.648], [6.434, 2.189, 1.534], [4.867, 0.068, 10.36], [10.641, 10.164, 9.32], [8.818, 7.557, 8.782], [6.987, 7.463, 3.38], [10.788, 2.224, 9.036], [6.844, 10.282, 2.544], [3.63, 0.927, 4.867], [10.705, 3.025, 0.759], [3.617, 0.473, 7.91], [2.909, 2.903, 1.054], [0.793, 2.117, 3.543], [2.843, 6.175, 8.187], [6.731, 9.439, 9.3], [1.204, 5.31, 2.914], [9.139, 1.539, 4.747], [8.597, 9.015, 0.742], [10.758, 7.906, 10.769], [6.276, 1.665, 4.823], [0.053, 5.518, 8.676], [9.857, 0.358, 1.942], [1.603, 8.847, 1.907], [8.922, 1.114, 7.572], [4.518, 3.896, 6.623], [1.857, 8.684, 7.162], [9.783, 4.858, 4.452], [3.947, 0.551, 2.011], [1.5, 7.987, 4.487], [3.721, 9.142, 3.494], [7.773, 3.65, 7.307], [7.057, 6.789, 0.053]], "Si": [[8.788, 7.731, 7.17], [10.5, 1.627, 7.553], [2.116, 9.116, 3.488]]}}, "structure_relaxed_by_dft": {"cubic_cell_side_angstrom": 10.827, "positions_angstrom": {"Ga": [[5.154, 10.396, 8.462], [8.833, 7.352, 10.662], [10.466, 0.629, 3.719], [3.363, 7.606, 7.131]], "In": [[1.249, 4.314, 7.458], [7.335, 2.255, 8.766], [8.662, 10.121, 8.876], [6.646, 10.1, 0.492], [7.796, 0.273, 5.761], [8.564, 2.003, 1.084], [1.873, 10.303, 8.567], [3.327, 9.704, 0.685], [0.436, 6.827, 1.645], [4.669, 1.902, 0.454], [6.234, 3.209, 3.333], [1.471, 2.289, 10.441], [6.541, 4.693, 10.798], [10.083, 4.462, 10.197], [5.166, 10.758, 3.733], [4.078, 4.553, 8.926], [5.462, 6.904, 1.922], [8.233, 5.649, 3.073], [0.004, 9.962, 0.517], [1.386, 7.021, 9.451], [8.5, 9.018, 2.908], [0.31, 6.332, 4.766], [6.346, 5.066, 6.709], [10.664, 3.737, 2.772], [2.75, 1.788, 3.243], [0.324, 9.354, 5.851], [4.639, 1.769, 6.414], [5.642, 7.562, 9.509], [3.626, 5.076, 4.787], [8.775, 3.393, 5.517], [3.019, 4.924, 1.575], [6.061, 7.875, 5.241]], "O": [[10.659, 2.979, 6.594], [4.034, 3.517, 3.441], [4.772, 8.58, 7.857], [9.573, 9.891, 4.491], [5.062, 8.48, 0.648], [7.509, 6.921, 6.456], [1.802, 0.273, 10.772], [6.467, 5.018, 2.068], [1.779, 5.166, 5.686], [3.828, 6.241, 2.995], [9.398, 5.804, 0.878], [6.254, 0.847, 7.547], [9.78, 7.272, 3.136], [0.584, 0.4, 6.972], [8.205, 3.545, 10.261], [4.491, 5.465, 0.117], [8.58, 9.334, 6.928], [1.53, 5.635, 0.24], [5.488, 3.063, 9.688], [7.011, 4.632, 4.737], [2.432, 3.327, 8.861], [4.52, 6.683, 5.886], [10.173, 7.42, 6.35], [8.594, 3.392, 2.652], [7.923, 0.777, 10.301], [1.35, 10.456, 3.967], [2.611, 8.687, 9.813], [6.207, 9.84, 5.315], [5.853, 5.667, 8.633], [6.409, 2.193, 1.511], [4.849, 0.065, 10.326], [10.633, 10.139, 9.296], [8.801, 7.537, 8.766], [6.973, 7.468, 3.377], [10.761, 2.23, 9.019], [6.856, 10.289, 2.532], [3.643, 0.911, 4.867], [10.669, 3.009, 0.769], [3.601, 0.47, 7.877], [2.883, 2.878, 1.061], [0.781, 2.136, 3.555], [2.838, 6.144, 8.172], [6.721, 9.41, 9.274], [1.208, 5.3, 2.912], [9.135, 1.53, 4.748], [8.584, 9.01, 0.738], [10.744, 7.892, 10.748], [6.282, 1.681, 4.813], [0.039, 5.511, 8.641], [9.842, 0.357, 1.935], [1.638, 8.801, 1.919], [8.903, 1.122, 7.559], [4.49, 3.891, 6.62], [1.825, 8.644, 7.182], [9.746, 4.866, 4.442], [3.943, 0.528, 2.008], [1.512, 7.994, 4.517], [3.771, 9.095, 3.52], [7.744, 3.664, 7.29], [7.036, 6.774, 0.062]], "Si": [[8.773, 7.706, 7.153], [10.48, 1.636, 7.528], [2.158, 9.093, 3.497]]}}, "run_times": ["r²SCAN response to a field in our DFT code, 4 runs (97 to 102 atoms): 26 to 32 s each on one H100."]}